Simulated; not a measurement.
{"film": "amorphous In–Ga–Zn oxide (In:Ga:Zn = 5:1:6)", "defect": "one added Cl", "series": "Added Cl atoms in amorphous In–Ga–Zn oxide (In:Ga:Zn = 5:1:6), from site to site", "method": "Plane-wave PAW DFT in our DFT code, at the one k-point (¼, ¼, ¼) and at the film's own fixed lattice. r²SCAN found the structures, with the middle of a smooth cutoff at 330 eV in the searches and then at 540 eV. HSE06, DD-PBE0 and HISS are single points at those structures, at 510 eV. DD-PBE0 has 1/ε∞ = 0.256 of exact exchange, by the film's calculated ε∞, and HISS is a double range-separated hybrid. An even number of electrons was relaxed without spin, and then tested for a lower magnetic state in r²SCAN, but not in the hybrids. \"HSE06, relaxed\" is no single point, but has each structure converged again in HSE06. At each charge DFT relaxed starting structures about the site. Where a first round of those gave a form of the wanted sort, with an even number of electrons, a learned potential proposed more. The lowest form of that sort was taken, which needn't be the lowest in the cell. Where hops were searched, it then settled, step by step, into any lower minimum that it reaches with its charge kept, either over less than 0.2 eV or, if that minimum is no hop away, by a way no higher than its lowest hop. The film wasn't annealed about it. Only the ion Cl⁻ was searched, between the film's atoms or in the place of an O that it pushes out. The first starts lay within about 3.5 Å of the chosen O, and were followed wherever they relaxed to. A formation energy has the Fermi level at the same method's conduction edge, counts Cl from ½Cl₂ at rest, and has Kumagai and Oba's correction for a charge's images. The edges are from a 2×2×2 mesh through Γ. Electrons that spread over more than a quarter of the atoms are the band's, and give no value. Atoms' charges and spins, lengths and harmonic wavenumbers are r²SCAN's, the last with all but the defect's own atoms held. A free energy adds the ideal gases, those atoms' modes and an O₂'s spin states, less the chosen O's three modes for each O of the film that those atoms include or replace, and no other change in the film's vibrations or edges. To see whether the glass itself had relaxed, each of r²SCAN's forms was undone and relaxed, which can miss a gain. A form one hop away wasn't, and may include one. It's the end of a hop that was recorded, and others may end lower. In, Ga and Zn count as bonded to O, F or N within 2.65, 2.35 and 2.5 Å, and to Cl within 0.35 more. Two anions are bonded within 2.1 Å, or 2.3 with Cl. A metal's count of O leaves out an added O₂. Its bond to O is broken or made if it passes that length by 0.15 Å on both sides. Coordinates are in Å from the middle of the defect's anions, or from the O that has most of a lone hole, as are a form's distances to the chosen site and to other forms. The film's change leaves out any atom that is added or taken out, with its bonds.", "film's_making": "The film is modelled by 7 cubic, periodic and stoichiometric cells of 162 atoms, with no surface and no hydrogen of their own. A learned potential cooled each from a melt, at 10 K/ps from 1,900 to 700 K, at no pressure. 1 more of this film's cells was dropped for beginning to crystallise. r²SCAN relaxed the cells to zero pressure, though a cube keeps a shear stress of about 1 GPa, and aged them: it put a vacancy (neutral, and +2) or a proton at each O, or a hydride beside each metal atom, relaxed, undid that and relaxed again, and kept any form that was over 0.04 eV lower with no O–O or metal–metal bond. A wider search can still find lower ones. A sputtered or ALD film isn't made so, and its structure may differ.", "known_errors": "At 30 sites of ten such defects in three compositions, r²SCAN's search was repeated with up to twice the starts and other random shakes. Of their 55 forms, 51 kept their energy within 0.05 eV. The other four differed by 0.3 to 0.5 eV (20 to 35% of r²SCAN's mean gap), two each way, so a search can miss a lower form. In cells four times as large, relaxed again in r²SCAN at the lower cutoff and with no new search, 55 formation energies moved by 0.13 eV, and 39 levels by 0.12 (root mean squares; both about 9% of that gap). Those of charged added O, of two holes and of two trapped electrons moved by up to 0.5. At the same structures, 16 r²SCAN levels differed in VASP by 0.04 eV, and 47 formation energies by 0.08 (root mean squares; 3 and 6% of that gap).", "lab_check": "No energy or level of this defect in an amorphous film was compared with a measurement, so those and their trends with composition are unchecked. In crystals, the enthalpies of making ZnCl₂, GaCl₃ and InCl₃ from their metals' oxides and Cl₂, with O₂ given off, were compared with measured ones, at 298 K and with r²SCAN's harmonic modes. HSE06's were 0.06 eV off for each Cl (a root mean square; 25% of these small enthalpies), within our bar of 0.2 eV, r²SCAN's 28%, DD-PBE0's 24% and HISS's 9%. HSE06's changes between metals were off by 12% of the measured changes, within our bar of 50%. None has dispersion, which would lower these open crystals, so errors may cancel there. HSE06's gap of amorphous InGaZnO₄ is 21% under measured ones, and DD-PBE0's and HISS's are 8 to 9% over.", "cell": {"atoms": "In30 Ga6 Zn36 O90", "side_Å": 12.75, "film's_density_g/cm³": 6.14}, "site": "cell 6, site 130, an O that was chosen at random, apart from its cell's others", "cell's_gap_eV": {"r²SCAN": 1.11, "HSE06": 2.22, "DD-PBE0": 2.97, "HISS": 3.1, "HSE06, relaxed": 2.29}, "calculated_static_permittivity_in_the_correction": 13.6, "charges": [{"charge": "−1", "starting_structures": "45", "it_is": "a chloride ion", "its_anions": [{"atom": "Cl", "its_metals_(and_how_many_O_each_has)": "Zn at 2.33 Å (4 O), Zn at 2.47 Å (4 O), Zn at 2.65 Å (4 O)", "Bader_charge_e": -0.69}], "from_the_chosen_site_Å": 2.43, "film's_change": {"furthest_move": "O by 0.42 Å", "bonds_made": "1 Zn–O"}, "atoms_within_3.5_Å_xyz": "Cl 0.00 0.00 0.00; Zn -0.85 0.77 -2.03; Zn -0.97 -1.64 1.57; Zn 0.80 0.77 2.41; O 0.83 -1.20 2.44; O -2.50 0.91 -1.06; O 2.52 -1.20 -0.81; O -0.70 2.09 1.96; O -0.47 -2.96 0.22; Zn 1.66 -0.37 -2.50; O -0.15 -1.06 -2.84; O 2.25 1.58 1.30; O 2.15 1.38 -1.69; In 1.31 2.78 -0.20; Zn 3.09 0.52 -0.12; O -0.57 2.94 -1.10; In 2.17 -2.11 1.04; Zn -0.17 -2.70 -1.73; O -2.73 -0.86 1.77; Zn -2.18 0.92 2.51", "its_own_atoms'_wavenumbers_cm⁻¹": [288, 199, 192], "formation_energy_eV": {"r²SCAN": -0.4, "HSE06": -0.25, "DD-PBE0": -0.6, "HISS": -0.76, "HSE06, relaxed": -0.28}, "of_which_the_images'_correction_in_r²SCAN_eV": 0.11, "to_add_for_a_free_energy_eV": {"against": "1 bar of Cl₂", "100 °C": 0.36}}], "note_on_the_runs": "A run of rough relaxations has up to four, with the time of all and the steps of the longest.", "run_times": ["rough r²SCAN relaxations of a search, in our DFT code, 13 runs (162 to 163 atoms): 63 to 1,588 s each on 4 vCPUs (AMD EPYC, Intel Xeon).", "relaxations with a learned potential, and not DFT (163 atoms): 6 s on one shared H100.", "r²SCAN relaxation and single point, in our DFT code, 2 runs (162 to 163 atoms): 205 to 360 s each on 8 vCPUs (AMD EPYC, Intel Xeon).", "single points in HSE06, DD-PBE0, HISS, with the search for lower states, in our DFT code (163 atoms): 41 s on one H100.", "HSE06 relaxation and single point, in our DFT code (163 atoms): 23 s on one H100.", "r²SCAN force constants by finite differences, in our DFT code, 2 runs (162 to 163 atoms): 194 to 209 s each on 8 vCPUs (AMD EPYC).", "the molecule Cl₂ in each method, with its modes, in our DFT code (2 atoms): 152 s on 8 vCPUs (AMD EPYC).", "rough r²SCAN relaxations of a search, in our DFT code (162 atoms): 48 s on 8 vCPUs (AMD EPYC).", "single points in HSE06, DD-PBE0, HISS, with the search for lower states, in our DFT code (162 atoms): 60 s on one H200.", "HSE06 relaxation and single point, in our DFT code (162 atoms): 27 s on one H200.", "single points in r²SCAN, HSE06, DD-PBE0, HISS, with the search for lower states, in our DFT code (162 atoms): 116 s on one H200.", "single points in HSE06, with the search for lower states, in our DFT code (162 atoms): 39 s on one H200."]}